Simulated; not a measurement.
{"formula": "Hf2PdPtSn2", "space_group": "Pm", "property": "band gap under pressure", "method": {"name": "r²SCAN, from cells of slightly less and more volume with the shape and atoms relaxed, at 0 K", "program": "dft", "known_error": "In our tests of r²SCAN on nine mostly stiff crystals without moments, the gap's dE/d ln V was on average 1.0 eV from the measured one and its dE/dP 7 meV per GPa, though a soft crystal's error per GPa can be many times that."}, "notes": ["The slopes leave out spin–orbit coupling, which can change them.", "The remaining notes are on the crystal's structure and ground state.", "In an intermetallic compound, boride, carbide or silicide of a transition metal, the gap in r²SCAN can be too wide as well as too narrow."], "caution": "Some of these results are doubtful; see the notes after them.", "values": {"gap_slope_with_pressure_meV_per_GPa": 6.4, "gap_slope_with_log_volume_eV": -0.91, "least_direct_gap_slope_with_log_volume_eV": -1.08, "hydrostatic_bulk_modulus_GPa": 144}, "structure": {"cell": {"a": 7.759, "b": 4.479, "c": 14.855, "beta": 100.01}, "sites": [["Hf", "1a", 0, 0, 0], ["Hf", "1a", 0.2494, 0, 0.7495], ["Hf", "1a", 0.4985, 0, 0.4989], ["Hf", "1a", 0.7491, 0, 0.2496], ["Hf", "1b", 0.2476, 0.5, 0.2489], ["Hf", "1b", 0.4968, 0.5, 0.9987], ["Hf", "1b", 0.7471, 0.5, 0.7489], ["Hf", "1b", 0.9978, 0.5, 0.4989], ["Pd", "1a", 0.4358, 0, 0.3113], ["Pd", "1a", 0.6857, 0, 0.0618], ["Pd", "1a", 0.9357, 0, 0.8118], ["Pd", "1b", 0.9357, 0.5, 0.3115], ["Pt", "1a", 0.186, 0, 0.5619], ["Pt", "1b", 0.1862, 0.5, 0.062], ["Pt", "1b", 0.4358, 0.5, 0.8115], ["Pt", "1b", 0.6855, 0.5, 0.5617], ["Sn", "1a", 0.123, 0, 0.3729], ["Sn", "1a", 0.3764, 0, 0.1252], ["Sn", "1a", 0.6264, 0, 0.8754], ["Sn", "1a", 0.8739, 0, 0.6254], ["Sn", "1b", 0.1203, 0.5, 0.8734], ["Sn", "1b", 0.3728, 0.5, 0.6239], ["Sn", "1b", 0.6226, 0.5, 0.3727], ["Sn", "1b", 0.8708, 0.5, 0.1245]], "relaxed_in": "r²SCAN", "starting_structure": "a calculated one from the Open Quantum Materials Database"}, "ground_state": {"method": "r²SCAN", "program": "dft", "energy_above_hull_meV_per_atom": 1, "band_gap_eV": 0.65, "band_gap_with_spin_orbit_eV": 0.6, "magnetic_order": "none"}, "notes_on_the_results": {"notes": ["With 2% less and more volume (steps of 0.02 in ln V), and the shape and atoms relaxed, the pressure changes by +3.00 and −2.74 GPa, which is a bulk modulus of 144 GPa. Each 1% of volume changes a by 0.33%, b by 0.33% and c by 0.34%, and the angles too.", "The r²SCAN gap changes by +18 meV when squeezed and by −18 meV when stretched, so dE/d ln V is −0.91 eV and dE/dP is 6.4 meV per GPa.", "The least direct gap changes by +21 meV when squeezed and by −22 meV when stretched, so its dE/d ln V is −1.08 eV and its dE/dP is 7.5 meV per GPa.", "A slope of under 1 eV in the volume is within the method's error, so even its sign is unsure."]}, "run_times": {"this_property": ["r²SCAN relaxation in a fixed cell, 7 runs (24 atoms, 84 k-points): from 60 s (2 steps) to 4.1 min (4 steps) on 16 vCPUs (Intel Xeon), summing to 18 min.", "r²SCAN single point with band energies, 3 runs (24 atoms, 60 k-points, bands at 35 k-points): 75 s to 2.0 min each on 16 vCPUs (Intel Xeon), summing to 4.6 min.", "Together these used 6.0 vCPU-hours."]}}